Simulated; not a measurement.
{"material": "amorphous Ga₉Se₈₂S₉", "family": "infrared chalcogenide glasses", "design": {"base": "Se", "second": "Ga", "second_percent": 9, "third": "S", "third_percent": 9, "fourth": null, "fourth_percent": 0}, "nominal_atomic_percent": {"Ga": 9.0, "S": 9.0, "Se": 82.0}, "method": "A learned potential (a NEP) made 4 melts of about 100 atoms at 1400 K. The DFT code then cooled them on r²SCAN+rVV10's own forces, from 1200 to 300 K at 14 K/ps under 0.3 GPa, at Γ, with large-core PAW datasets, a cutoff of 300 eV, a smearing of 0.15 eV, steps of 7 fs and a loose convergence of the electrons. It then relaxed the atoms and the volume at 0 K, with its usual datasets. The load was chosen to bring six trial glasses near their measured densities when a learned potential cooled them. So fast a quench leaves more disorder than a real glass has, and the composition may really crystallise or unmix. The DFT code calculated the cells in r²SCAN+rVV10 at Γ, without spin. A cell counts as relaxed if no force is over 0.15 eV/Å. A learned potential proposes how the ions follow a strain or a field, and directions in which it slides are pinned. That can leave one cell's modulus a fifth too high. The moduli are Voigt's averages, an upper bound. Neighbours are counted within 0.4 Å of the sum of their covalent radii but not across four-membered rings, and their means are over the atoms. The mean bond length averages each kind of bond's median. The formation energy is from the elements' crystals, in the same build and at the same cutoff but on their own k-meshes, with no correction. The electrons' responses are plain r²SCAN's. ε∞ and the Born charges are by perturbation theory, on a shifted 2×2×2 mesh. The spectrum is the DFT code's, of independent electrons on a 2×2×2 mesh, with the empty bands raised by HSE06's shift. Tauc's line is fitted where α is 100,000 to 400,000 per cm. The index is at 1550 nm, from that spectrum alone. The index leaves out the defects' absorption, below the Tauc gap or under 0.25 eV in r²SCAN. From that cut up to the foot of the range of Tauc's fit, or to 0.2 eV above the cut if that is higher, ε₂ is capped by a curve of Tauc's form, (1 − cut/E)², which is scaled to meet the spectrum there, so that ε₂ falls to zero with no step. That shape is a choice. The index's standard error holds the cut and the cap still. A nearly gapless cell's index can be a fifth from the others'. The gap between a cell's HSE06 levels is left out where its gap at Γ in r²SCAN+rVV10 is under 0.25 eV, as such a cell may have a lower state with spin.", "check_against_measurements": "None of these values has been checked against measurements.", "density_g_per_cm3": {"mean": 4.125, "standard_error": 0.026, "cells": 4}, "youngs_modulus_gpa": null, "refractive_index": {"mean": 2.582, "standard_error": 0.029, "cells": 4}, "static_dielectric_constant": {"mean": 9.127, "standard_error": 0.159, "cells": 2}, "tauc_gap_ev": {"mean": 1.49, "standard_error": 0.016, "cells": 4}, "mean_coordination": {"mean": 2.261, "standard_error": 0.014, "cells": 4}, "mean_bond_length_angstrom": {"mean": 2.352, "standard_error": 0.003, "cells": 4}, "formation_energy_ev_per_atom": {"mean": -0.054, "standard_error": 0.008, "cells": 4}, "reuss_lower_bound_on_youngs_modulus_gpa": null, "neighbours": {"Ga": {"S": {"number": 0.667, "median_distance_angstrom": 2.279}, "Se": {"number": 3.333, "median_distance_angstrom": 2.417}}, "S": {"Ga": {"number": 0.667, "median_distance_angstrom": 2.279}, "S": {"number": 0.167, "median_distance_angstrom": 2.043}, "Se": {"number": 1.25, "median_distance_angstrom": 2.216}}, "Se": {"Ga": {"number": 0.367, "median_distance_angstrom": 2.417}, "S": {"number": 0.138, "median_distance_angstrom": 2.216}, "Se": {"number": 1.584, "median_distance_angstrom": 2.355}}}, "spectrum": {"note": "Near and below the gap it includes the defect states that so fast a quench leaves. There one cell's transition can dominate, and so coarse a mesh can exaggerate it.", "photon_energy_ev": [0.5, 1.0, 1.5, 2.0, 2.5, 3.0, 3.5, 4.0, 4.5], "epsilon_2": [0.0, 1.002, 0.474, 1.588, 3.954, 5.93, 6.86, 7.183, 6.771]}, "each_cells_hse06_gap_between_levels_at_gamma_ev": [1.551, null, null, 1.398], "hse06_shift_of_the_spectrum_ev": 0.527, "each_cells_refractive_index": [2.627, 2.501, 2.625, 2.573], "notes_on_the_results": {"why_null": "Values of youngs_modulus_gpa and reuss_lower_bound_on_youngs_modulus_gpa that aren't known to be sound are left out.", "remarks": ["Cell 2 gave no response to a field. Its gap in r²SCAN is under 0.25 eV, at Γ or on a 2×2×2 mesh, which is too narrow for a response to a field.", "Cell 3 gave no response to a field. Its gap in r²SCAN is under 0.25 eV, at Γ or on a 2×2×2 mesh, which is too narrow for a response to a field.", "HSE06's highest filled and lowest empty levels at Γ may be a defect's.", "HSE06's shift is how much further apart it puts the six levels on each side of the gap, on average, than r²SCAN does.", "Tauc's line is fitted to the cells' mean r²SCAN spectrum of independent electrons, raised by HSE06's shift, where α is 100,000 to 400,000 cm⁻¹.", "The cells that have a spectrum have a mean density of 4.125 g/cm³.", "The index depends on the place and the shape of its cut. With a linear ramp from 0.2 eV below the cut to 0.2 eV above it, in place of the cap, it would be 2.594."]}, "run_times": ["melt and quench on a learned NEP in LAMMPS, and an anneal on PET-MAD-S 1.6, of which only 4 hot melts are used here, 6 runs (97 to 103 atoms): 897 to 1,185 s each on 4 vCPUs (AMD EPYC).", "r²SCAN+rVV10 dynamics in the DFT code, for one of a quench's four stages, 16 runs (97 to 103 atoms): 247 to 426 s each on one H100.", "r²SCAN+rVV10 relaxation, 4 runs (97 to 103 atoms): 176 to 800 s each on 8 vCPUs (Intel Xeon).", "r²SCAN optical spectrum and HSE06 levels in the DFT code, 4 runs (97 to 103 atoms): 178 to 274 s each on 16 vCPUs (Intel Xeon).", "r²SCAN+rVV10 elastic constants in the DFT code, with the ions' moves proposed by the learned potential PET-MAD-S 1.6, 4 runs (97 to 103 atoms): 193 to 583 s each on 16 vCPUs (AMD EPYC, Intel Xeon).", "r²SCAN response to a field in the DFT code, 2 runs (97 to 103 atoms): 22 to 23 s each on one H100.", "r²SCAN+rVV10 force constants in the DFT code, along moves proposed by the learned potential PET-MAD-S 1.6, 2 runs (97 to 103 atoms): 139 to 157 s each on 16 vCPUs (AMD EPYC)."]}